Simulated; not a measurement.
{"formula": "C10H16N2S4", "space_group": "P-1", "property": "band gap", "method": {"name": "HSE06, without phonons or spin–orbit coupling, but for the values that name the coupling", "program": "dft", "known_error": "In our tests on crystals of molecules or rare-gas atoms, HSE06's gap was 2 to 4.6 eV narrower than our G₀W₀'s and 3.8 narrower than one measured band gap, though 0.3 above one edge of absorption."}, "notes": ["Coordinates of k are in the reciprocal axes of the conventional cell."], "values": {"band_gap_eV": 4.02, "gap_type": "indirect, but nearly direct", "valence_top_at": "zone-boundary point k = (0.5, −0.5, 0)", "conduction_bottom_at": "zone-boundary point k = (0.5, 0, 0)", "least_direct_gap_eV": 4.04, "least_direct_gap_at": "zone-boundary point k = (0.5, 0, 0)", "band_gap_with_spin_orbit_eV": 4.02}, "structure": {"cell": {"a": 8.007, "b": 9.266, "c": 10.286, "alpha": 113.63, "beta": 97.18, "gamma": 107.27}, "sites": [["C", "2i", 0.007, 0.3271, 0.2531], ["C", "2i", 0.0293, 0.0527, 0.2009], ["C", "2i", 0.1551, 0.6196, 0.7351], ["C", "2i", 0.1933, 0.7658, 0.31], ["C", "2i", 0.2733, 0.9228, 0.8341], ["C", "2i", 0.315, 0.7799, 0.8505], ["C", "2i", 0.3867, 0.6366, 0.167], ["C", "2i", 0.4108, 0.3421, 0.6283], ["C", "2i", 0.4494, 0.7278, 0.4313], ["C", "2i", 0.5045, 0.4569, 0.7935], ["H", "2i", 0.0685, 0.3468, 0.1692], ["H", "2i", 0.1149, 0.3896, 0.3564], ["H", "2i", 0.1365, 0.5084, 0.7531], ["H", "2i", 0.1732, 0.5876, 0.6246], ["H", "2i", 0.268, 0.5517, 0.0712], ["H", "2i", 0.3208, 0.9431, 0.745], ["H", "2i", 0.3277, 0.0425, 0.9366], ["H", "2i", 0.3148, 0.7946, 0.9614], ["H", "2i", 0.2869, 0.2375, 0.6098], ["H", "2i", 0.3733, 0.4107, 0.5724], ["H", "2i", 0.3657, 0.6542, 0.477], ["H", "2i", 0.4466, 0.7805, 0.8336], ["H", "2i", 0.4086, 0.4754, 0.8592], ["H", "2i", 0.4026, 0.4181, 0.1865], ["H", "2i", 0.471, 0.738, 0.1463], ["H", "2i", 0.4895, 0.1394, 0.4836], ["N", "2i", 0.0727, 0.8566, 0.7933], ["N", "2i", 0.3306, 0.713, 0.3012], ["S", "2i", 0.1058, 0.163, 0.8363], ["S", "2i", 0.0695, 0.7206, 0.1271], ["S", "2i", 0.1327, 0.8546, 0.4605], ["S", "2i", 0.2527, 0.1241, 0.2299]], "relaxed_in": "r²SCAN+rVV10", "starting_structure": "a measured one from the Crystallography Open Database"}, "ground_state": {"method": "r²SCAN+rVV10", "program": "dft", "energy_above_hull_meV_per_atom": 144, "band_gap_eV": 3.16, "magnetic_order": "none"}, "notes_on_the_results": {"notes": ["Spin–orbit coupling doesn't change the gap in r²SCAN on this structure, and so is taken not to change HSE06's.", "The remaining notes are on the crystal's structure and ground state.", "Its volume ends 8% smaller than in the measured structure from which it began. The calculation leaves out thermal and zero-point expansion."]}, "run_times": {"this_property": ["HSE06 single point with band energies (64 atoms, 12 k-points, bands at 6 k-points): 47 s on 32 vCPUs (Intel Xeon).", "r²SCAN single point, 2 runs (64 atoms): 13 s (3×3×3 k-mesh) and 54 s (72 k-points) on 16 vCPUs (Intel Xeon).", "r²SCAN single point with band energies, 2 runs (64 atoms, 3×3×3 k-mesh): 25 s (bands at 69 k-points) and 34 s (bands at 51 k-points) on 16 vCPUs (Intel Xeon).", "r²SCAN+SOC single point with band energies (64 atoms, 3×3×3 k-mesh, with a search for the band edges over many further k-points): 35 s on 16 vCPUs (Intel Xeon).", "Together these used 68 vCPU-minutes.", "Of these, the runs added for a study of the band edges with spin–orbit coupling (methods run: r²SCAN, r²SCAN+SOC) used 43 vCPU-minutes.", "A calculation may also rest on runs that weren't added for it."]}}